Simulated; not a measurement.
{"formula": "Sr2CrReO6", "space_group": "Fm-3m", "property": "magnetic ground state among collinear orders", "method": {"name": "r²SCAN", "program": "dft", "known_error": "On oxides and halides that come out as metals without a U in our tests, it told rightly whether a magnet has a net moment or is an antiferromagnet in 25 of 44, and gave moments to 32 of 38 that have no magnetic order. Its competing phases and elements may have used any of our builds. Put on one zero, their energies agreed within 0.13 meV per atom in nine of ten, but about one magnetic run in fifty ended in another state."}, "notes": ["The moments are spins alone, and a site's is that within a sphere whose radius is about 0.4 of its atom's shortest bond. That holds only a third to three quarters of a 4d or 5d ion's spin.", "The values with spin–orbit coupling rest on a further run, with no atom moved and the spins started along c. All the others leave it out.", "Without a U, r²SCAN can turn an insulating oxide or halide with moments into a metal.", "The magnetic orders were compared without spin–orbit coupling, which is strong on Re, and can change which is lowest.", "r²SCAN can give a metal moments that are too large, or that the real one lacks, and can choose the wrong order."], "caution": "Some of these results are doubtful; see the notes after them.", "values": {"magnetic_order": "ferrimagnetic", "kind_of_order_is_decided_in_this_method": true, "net_moment_μB_per_formula_unit": 1.0, "magnetisation_T": 0.098, "site_moments_μB": {"Cr": 2.19, "Re": -0.82}, "spin_polarisation_at_fermi_level_percent": -100, "whole_band_gap_of_the_insulating_spin_eV": 2.07, "with_spin_orbit": {"sizes_of_spin_moments_μB": {"Cr": 2.19, "Re": 0.8}, "net_spin_moment_μB_per_formula_unit": 1.05}, "without_it_on_the_same_k_points": {"sizes_of_spin_moments_μB": {"Cr": 2.19, "Re": 0.82}, "net_spin_moment_μB_per_formula_unit": 1.0}, "list_of_orders": [{"order": "the ground state's order (spins opposed in all of the Cr–Re pairs at 3.90 Å)", "energy_meV_per_magnetic_atom": 0}, {"order": "spins opposed in 2/3 of the Cr–Re pairs at 3.90 Å", "energy_meV_per_magnetic_atom": 126}, {"order": "spins opposed in half of the Cr–Re pairs at 3.90 Å", "energy_meV_per_magnetic_atom": 176}, {"order": "spins opposed in 1/3 of the Cr–Re pairs at 3.90 Å (0.7 μB on Re)", "energy_meV_per_magnetic_atom": 199}]}, "measured": ["Measured on Sr2CrReO6 (Fm-3m): saturation moment per atom 0.129 μB (film, magnetometry)."], "structure": {"cell": {"a": 7.809}, "sites": [["Sr", "8c", 0.25, 0.25, 0.25], ["Cr", "4a", 0, 0, 0], ["Re", "4b", 0.5, 0.5, 0.5], ["O", "24e", 0.2505, 0, 0]], "relaxed_in": "r²SCAN", "starting_structure": "a calculated one from the Materials Cloud three-dimensional crystals database, as copied in the data set Massive Atomic Diversity"}, "ground_state": {"method": "r²SCAN", "program": "dft", "energy_above_hull_meV_per_atom": 0}, "notes_on_the_results": {"notes": ["By their coarse meshes of k-points, the list's energies can be several meV off.", "The polarisation is averaged over about 0.1 eV, and is negative since it favours the minority spin.", "Spins are opposed in all of the Cr–Re pairs at 3.90 Å and in none of the Cr–Cr pairs at 5.52 Å. The pairs that O bridges at over 140° are Cr–O–Re at 3.90 Å (180°), all opposed.", "This is the lowest state found from seven collinear starts. The list's distances and energies, per Cr or Re atom, are from rougher runs with fewer k-points, on the structure relaxed from parallel spins. Some spins of a parallel start turned over by themselves, so there is no relaxed parallel state to compare with. The list leaves out further states, from +243 up.", "It is a half-metal, with its gap in the majority spin."]}}